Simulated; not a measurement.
{"material": "amorphous SiO₂/largely crystalline HfO₂ with an oxide layer of 75% Ti and 25% Tb", "family": "dipole layers between amorphous silica and largely crystalline hafnia", "design": {"dopant": "Tb", "codopant": "Ti", "share": 75}, "added_cations_1e14_per_cm2": {"Tb": 1.81, "Ti": 5.44}, "method": "Learned potentials made this structure. NEP89 quenched the two films, and PET-MAD relaxed them, and then, with every mass set to 25 u, melted the middle of the stack at 5000 K, held it at 3200 K for 4.5 ps, cooled it to 1400 K in 9 ps and then to 100 K, and relaxed it. r²SCAN in our DFT code at 500 eV (PAW, Γ point, dipole correction) then relaxed it for up to 12 steps, towards 0.12 eV/Å. Atoms tagged 0 stayed where the potentials put them, and those tagged 2 moved as one body. The undoped stacks' and crystalline oxides' values were calculated beforehand in our DFT code, with the same PAW files. A threshold shift is the vacuum step of a blank, which is the same stack with a layer of HfO₂, less this stack's. The learned potential is poor for open 4f shells, so it melted Y in place of Tb, and only the DFT relaxation tells the two apart. There Tb is trivalent, with its 4f electrons held in the core, so their levels are left out of the gap.", "check_against_measurements": "This method missed its check: for six elements, differences between mean shifts were 0.32 V off, where 0.25 was allowed and predicting no change gives 0.44. That supports a large change's direction, and not its size. The other quantities are unchecked. No measured shift was compared for Tb. Measured with Ti alone, in other stacks: about +0.25 V for 1 nm of its oxide (Maeng et al., Applied Physics Letters 96, 082905, 2010).", "limits": "There is no silicon channel, gate metal or fixed charge, and the layer was put at the interface by hand. The potentials have no explicit long-range electrostatics. PET-MAD's energies favour large dipoles more than r²SCAN's do, so it probably exaggerates differences between layers. The slab's free faces can set its gap. The melt's height is fixed by an assumed volume for each oxide, which the added thickness mostly repeats.", "note": "This is one small glass. Its step scatters from glass to glass by 0.6 to 1.2 V, depending on the layer, so only the mean of many is a prediction. A state's shares are as our DFT code divides it among the atoms, and another division would give other shares.", "caution": "Some of these results are doubtful; see the notes after them.", "zero_of_the_shifts": "The blank only adds HfO₂ to HfO₂, which should shift nothing, yet its vacuum step lies 0.26 ± 0.05 V from that of the stack with no layer, for an unknown cause. So the zero of these shifts is unsure by about that much, and those from the blank were mostly more negative than the measured ones. This layer's mean shift is negative from the blank and positive from the stack with no layer, so the calculation doesn't show which way it moves a threshold.", "threshold_shift_of_all_cells_V": {"mean": -0.127, "standard_error": 0.06, "cells": 128, "mean_from_the_stack_with_no_layer": 0.138}, "r2SCAN": {"vacuum_step_hafnia_less_silica_eV": -0.241, "slab_gap_eV": 2.233, "highest_filled_state_shares": {"O": 0.93, "Si": 0.0, "Hf": 0.06, "Ti": 0.0, "Tb": 0.0}, "lowest_empty_state_shares": {"O": 0.21, "Si": 0.01, "Hf": 0.0, "Ti": 0.78, "Tb": 0.01}, "threshold_shift_V": -1.221, "largest_force_left_eV_per_angstrom": 0.115, "dopants": {"Tb": {"effective_coordination_number": 6.46, "oxygen_bond_angstrom": 2.334, "share_of_its_oxygens_on_Si": 0.58, "share_of_its_oxygens_on_Hf": 0.17}, "Ti": {"effective_coordination_number": 4.31, "oxygen_bond_angstrom": 1.871, "share_of_its_oxygens_on_Si": 0.33, "share_of_its_oxygens_on_Hf": 0.46}}, "Si_O_Si_bridges": 43, "oxygens_on_one_Si": 10, "O_O_bonds": 0}, "structure_from_the_learned_potentials": {"cell_angstrom": [10.5, 10.5, 29.0], "elements": "O Si O O O O O O O O O O O Si Si Si O O Si Si O O O O Si Si O Si Si O Si O Si O O O O Si O Si Si O O O Si O O O O O Si O O O O O O O Si O Si O Si O O Si Si Si Si O O O Hf O O Hf Hf O O O O O O O O O O O O Hf O O O Hf O Hf O O O O O O Hf O Hf O O Hf Hf Hf O O Hf O O O Hf Hf O O O O Hf O Hf Hf O Hf O Hf O Hf O O Hf Hf O O O Hf O O O Hf O Ti Tb O O O O O O Ti O O O O O Ti O O Ti O Tb Ti Ti", "tags": "01100111000100001100110111110001100100111000001010010110000111100011001111121122222111212221111211212221112211212222112211212122112221122211121211111111111111111111111", "positions_angstrom": [[9.02, 7.674, 6.117], [8.455, 8.871, 12.301], [3.54, 5.041, 12.247], [6.569, 7.898, 8.727], [5.704, 0.952, 7.769], [2.049, 9.084, 12.792], [7.376, 5.381, 14.214], [2.575, 1.982, 9.248], [7.184, 9.766, 6.18], [5.627, 4.313, 5.551], [6.888, 3.154, 7.436], [5.893, 3.407, 15.098], [9.786, 10.264, 6.077], [10.114, 6.482, 6.455], [3.222, 9.884, 6.398], [6.782, 3.162, 5.808], [8.468, 7.475, 13.165], [0.486, 4.402, 17.961], [4.653, 4.762, 6.817], [9.652, 3.538, 6.092], [5.677, 6.035, 10.489], [1.033, 6.118, 10.766], [3.261, 10.345, 7.949], [5.96, 2.833, 9.786], [6.887, 3.859, 13.938], [2.364, 6.276, 9.813], [2.146, 10.17, 10.422], [8.013, 6.799, 14.613], [9.175, 4.836, 8.714], [6.327, 1.685, 5.317], [5.993, 0.391, 6.245], [6.704, 10.118, 10.023], [2.926, 10.066, 11.888], [0.166, 2.249, 5.95], [3.303, 5.57, 6.392], [10.338, 4.859, 12.787], [5.41, 5.811, 7.783], [2.508, 6.942, 6.809], [4.489, 9.715, 11.562], [5.585, 2.76, 11.355], [7.654, 8.933, 9.408], [2.224, 7.022, 8.402], [3.272, 8.268, 6.317], [9.987, 6.098, 8.047], [8.67, 9.215, 6.608], [1.891, 0.118, 5.776], [8.491, 8.41, 10.709], [4.352, 3.371, 7.654], [5.958, 1.32, 11.921], [10.084, 5.055, 5.645], [0.534, 0.724, 6.48], [9.757, 4.34, 10.139], [1.067, 7.062, 6.098], [3.928, 2.864, 11.219], [6.165, 3.815, 12.416], [8.748, 9.251, 8.229], [8.274, 3.358, 5.236], [9.363, 3.619, 7.675], [5.638, 2.512, 8.242], [4.69, 5.772, 15.818], [6.009, 10.268, 11.498], [4.824, 6.885, 13.067], [0.328, 4.713, 11.283], [4.597, 10.316, 5.677], [0.81, 0.624, 8.109], [6.348, 6.304, 8.983], [2.75, 3.293, 10.116], [4.485, 6.272, 11.613], [2.168, 0.381, 8.999], [7.698, 5.417, 8.978], [7.011, 9.568, 12.554], [2.88, 4.746, 9.428], [8.95, 7.653, 19.502], [6.989, 7.633, 15.535], [5.526, 7.201, 18.54], [1.992, 0.757, 23.331], [1.541, 0.25, 19.719], [2.049, 1.895, 18.395], [3.741, 7.156, 23.763], [3.741, 9.962, 23.704], [7.24, 9.964, 23.711], [7.243, 1.906, 23.762], [3.742, 4.713, 23.709], [8.762, 9.259, 18.446], [7.675, 6.003, 19.888], [5.684, 4.34, 18.13], [8.982, 4.76, 21.755], [0.654, 8.83, 15.137], [8.99, 7.481, 21.948], [8.991, 0.759, 23.334], [5.49, 10.008, 21.75], [10.257, 4.27, 15.696], [5.096, 9.588, 17.49], [5.443, 9.398, 19.529], [0.0, 1.015, 20.474], [1.992, 6.007, 23.336], [0.021, 0.502, 18.037], [3.961, 3.35, 20.092], [8.981, 10.008, 21.75], [8.258, 2.989, 13.804], [7.24, 4.715, 23.717], [5.491, 4.759, 21.755], [5.493, 0.758, 23.335], [1.181, 7.169, 17.396], [5.794, 5.523, 19.725], [3.064, 5.872, 19.397], [3.741, 1.904, 23.762], [0.242, 3.344, 22.236], [0.165, 2.328, 17.284], [2.234, 4.07, 19.214], [1.989, 4.755, 21.753], [4.12, 0.626, 19.465], [3.744, 8.593, 22.233], [1.992, 2.229, 21.944], [5.492, 7.48, 21.95], [1.989, 10.004, 21.748], [1.866, 7.461, 19.403], [9.279, 4.527, 19.484], [0.239, 9.963, 23.701], [0.242, 7.156, 23.762], [9.023, 2.602, 18.422], [0.395, 8.82, 20.1], [0.242, 8.592, 22.232], [0.402, 3.598, 20.202], [7.242, 3.349, 22.239], [8.922, 0.543, 19.328], [7.243, 7.157, 23.764], [3.742, 3.344, 22.235], [10.23, 1.726, 15.409], [5.579, 2.313, 19.287], [0.243, 1.904, 23.761], [8.99, 6.01, 23.339], [5.494, 2.231, 21.95], [7.162, 8.551, 20.218], [5.305, 7.625, 16.599], [5.493, 6.008, 23.34], [8.992, 2.232, 21.948], [0.24, 4.714, 23.707], [6.805, 0.708, 19.431], [3.642, 0.574, 17.433], [3.678, 8.503, 20.158], [1.992, 7.478, 21.946], [9.01, 6.107, 17.875], [7.241, 8.598, 22.236], [2.253, 9.391, 18.214], [2.688, 2.959, 12.942], [0.474, 7.477, 13.436], [3.091, 4.01, 17.29], [1.513, 3.512, 11.189], [2.06, 6.311, 14.329], [2.847, 1.002, 12.74], [7.063, 3.53, 20.111], [3.331, 3.719, 14.39], [10.393, 5.884, 16.782], [0.085, 6.34, 19.851], [9.524, 6.676, 15.254], [3.416, 7.115, 10.688], [3.518, 8.15, 15.868], [4.959, 2.054, 17.324], [9.987, 3.317, 14.254], [2.379, 0.171, 15.91], [9.805, 9.588, 12.775], [3.667, 5.722, 14.139], [1.0, 2.53, 13.444], [0.936, 0.274, 14.102], [4.71, 3.946, 16.567], [1.937, 8.764, 16.395]]}, "structure_after_r2SCAN": {"cell_angstrom": [10.5, 10.5, 29.0], "elements": "O Si O O O O O O O O O O O Si Si Si O O Si Si O O O O Si Si O Si Si O Si O Si O O O O Si O Si Si O O O Si O O O O O Si O O O O O O O Si O Si O Si O O Si Si Si Si O O O Hf O O Hf Hf O O O O O O O O O O O O Hf O O O Hf O Hf O O O O O O Hf O Hf O O Hf Hf Hf O O Hf O O O Hf Hf O O O O Hf O Hf Hf O Hf O Hf O Hf O O Hf Hf O O O Hf O O O Hf O Ti Tb O O O O O O Ti O O O O O Ti O O Ti O Tb Ti Ti", "tags": "01100111000100001100110111110001100100111000001010010110000111100011001111121122222111212221111211212221112211212222112211212122112221122211121211111111111111111111111", "positions_angstrom": [[9.02, 7.674, 6.117], [8.481, 8.726, 12.24], [3.59, 4.997, 12.144], [6.569, 7.898, 8.727], [5.704, 0.952, 7.769], [2.124, 8.874, 12.654], [7.5, 5.163, 14.116], [2.588, 1.973, 9.204], [7.184, 9.766, 6.18], [5.627, 4.313, 5.551], [6.888, 3.154, 7.436], [6.001, 3.148, 14.922], [9.786, 10.264, 6.077], [10.114, 6.482, 6.455], [3.222, 9.884, 6.398], [6.782, 3.162, 5.808], [8.511, 7.29, 13.022], [0.625, 4.148, 17.697], [4.653, 4.762, 6.817], [9.652, 3.538, 6.092], [5.704, 6.029, 10.475], [1.061, 6.062, 10.775], [3.261, 10.345, 7.949], [5.996, 2.785, 9.771], [6.967, 3.677, 13.784], [2.383, 6.253, 9.802], [2.169, 10.127, 10.389], [8.131, 6.589, 14.474], [9.175, 4.836, 8.714], [6.327, 1.685, 5.317], [5.993, 0.391, 6.245], [6.782, 10.124, 10.016], [2.997, 9.904, 11.814], [0.166, 2.249, 5.95], [3.303, 5.57, 6.392], [10.365, 4.741, 12.742], [5.41, 5.811, 7.783], [2.508, 6.942, 6.809], [4.56, 9.593, 11.467], [5.595, 2.676, 11.322], [7.67, 8.907, 9.396], [2.224, 7.022, 8.402], [3.272, 8.268, 6.317], [9.987, 6.098, 8.047], [8.67, 9.215, 6.608], [1.891, 0.118, 5.776], [8.491, 8.295, 10.649], [4.352, 3.371, 7.654], [5.944, 1.241, 11.915], [10.084, 5.055, 5.645], [0.534, 0.724, 6.48], [9.769, 4.306, 10.112], [1.067, 7.062, 6.098], [3.945, 2.781, 11.158], [6.184, 3.771, 12.313], [8.748, 9.251, 8.229], [8.274, 3.358, 5.236], [9.363, 3.619, 7.675], [5.638, 2.512, 8.242], [4.806, 5.536, 15.653], [6.06, 10.196, 11.481], [4.836, 6.838, 13.047], [0.357, 4.63, 11.248], [4.597, 10.316, 5.677], [0.81, 0.624, 8.109], [6.348, 6.304, 8.983], [2.774, 3.272, 10.084], [4.509, 6.252, 11.585], [2.168, 0.381, 8.999], [7.698, 5.417, 8.978], [7.054, 9.457, 12.519], [2.887, 4.726, 9.397], [9.075, 7.374, 19.228], [7.115, 7.445, 15.369], [5.638, 6.961, 18.276], [2.117, 0.46, 23.038], [1.665, -0.021, 19.473], [2.15, 1.639, 18.154], [3.866, 6.859, 23.47], [3.866, 9.666, 23.411], [7.364, 9.668, 23.418], [7.367, 1.609, 23.469], [3.866, 4.416, 23.416], [8.893, 8.971, 18.17], [7.773, 5.744, 19.635], [5.812, 4.081, 17.904], [9.106, 4.463, 21.462], [0.712, 8.604, 14.973], [9.115, 7.184, 21.654], [9.115, 0.462, 23.041], [5.614, 9.711, 21.457], [10.176, 4.031, 15.535], [5.184, 9.348, 17.211], [5.58, 9.149, 19.252], [0.122, 0.736, 20.208], [2.116, 5.711, 23.043], [0.131, 0.233, 17.763], [4.077, 3.075, 19.817], [9.105, 9.712, 21.456], [8.279, 2.754, 13.518], [7.364, 4.418, 23.424], [5.615, 4.462, 21.461], [5.617, 0.461, 23.042], [1.321, 6.919, 17.168], [5.894, 5.29, 19.472], [3.193, 5.601, 19.137], [3.866, 1.607, 23.468], [0.367, 3.047, 21.942], [0.256, 2.068, 17.072], [2.34, 3.8, 18.985], [2.114, 4.458, 21.46], [4.251, 0.37, 19.205], [3.868, 8.296, 21.94], [2.117, 1.932, 21.651], [5.616, 7.184, 21.657], [2.113, 9.707, 21.455], [2.008, 7.188, 19.163], [9.361, 4.25, 19.239], [0.364, 9.666, 23.408], [0.367, 6.859, 23.468], [9.128, 2.331, 18.186], [0.524, 8.55, 19.816], [0.367, 8.296, 21.938], [0.499, 3.307, 19.913], [7.366, 3.052, 21.945], [9.039, 0.25, 19.067], [7.368, 6.86, 23.471], [3.867, 3.048, 21.942], [10.214, 1.488, 15.208], [5.713, 2.05, 19.035], [0.368, 1.607, 23.467], [9.115, 5.713, 23.046], [5.618, 1.934, 21.656], [7.286, 8.288, 19.928], [5.402, 7.423, 16.362], [5.617, 5.712, 23.046], [9.116, 1.936, 21.654], [0.365, 4.417, 23.414], [6.919, 0.427, 19.126], [3.739, 0.344, 17.189], [3.8, 8.235, 19.871], [2.116, 7.181, 21.653], [9.117, 5.844, 17.634], [7.366, 8.301, 21.942], [2.386, 9.157, 17.949], [2.722, 2.751, 12.876], [0.525, 7.245, 13.263], [3.194, 3.748, 17.06], [1.529, 3.441, 11.136], [2.046, 6.05, 14.278], [2.919, 0.823, 12.673], [7.216, 3.25, 19.835], [3.432, 3.545, 14.252], [10.529, 5.635, 16.582], [0.217, 6.062, 19.588], [9.649, 6.481, 15.066], [3.444, 7.096, 10.652], [3.603, 7.868, 15.587], [5.064, 1.805, 17.081], [9.971, 3.07, 14.112], [2.475, -0.067, 15.664], [9.844, 9.429, 12.678], [3.702, 5.598, 14.058], [1.045, 2.363, 13.335], [0.958, 0.047, 13.957], [4.821, 3.698, 16.372], [2.046, 8.516, 16.167]]}, "notes_on_the_results": {"known_limit": "Where our DFT code holds a lanthanide's 4f shell in the core, it uses pslibrary's PAW files with an added f projector. That projector was set by agreement with VASP, so a repeat in VASP isn't wholly independent. "}, "run_times": ["melt and quench of 2 cells with the learned potential PET-MAD, 64 runs (167 atoms): 2,082 to 5,155 s each on 4 vCPUs (AMD EPYC, Intel Xeon).", "r²SCAN relaxation in our DFT code, 128 runs (167 atoms): 120 to 1,335 s each on 16 vCPUs (AMD EPYC, Intel Xeon).", "HSE06 single point in our DFT code, 4 runs (167 atoms): 457 to 1,070 s each on 16 vCPUs (AMD EPYC, Intel Xeon)."]}